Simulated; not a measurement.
{"series": "Pt in conducting borides, oxides and phosphides, on a metal's site", "what_changes": "the host", "about": "These values are gathered from the members' own records, and the series may have further members that aren't given here. A pair of members is compared in the methods that have both. The methods disagree on it if two put it in opposite orders, each by more than any stated margin, and it's otherwise too close to tell if one is within that margin. Signs are counted likewise. A percentage is null where the mean size is within the margin. Agreement between methods doesn't show that they're right.", "quantities": [{"quantity": "the solution energy from the guest's element, with the replaced atom going to its own pure element, in eV", "methods_and_checks": [{"for": ["TiB₂ (Ti site)", "ZrB₂ (Zr site)", "NbB₂ (Nb site)", "MoP (Mo site)", "HfB₂ (Hf site)", "TaB₂ (Ta site)", "IrO₂ (Ir site)"], "about": "Calculated in the DFT code at 0 K, at r²SCAN's structures, which began from a learned potential's search. The other methods are single points. These solution energies haven't been checked against measurements."}, {"for": ["RuO₂ (Ru site)"], "about": "The other methods are single points. These solution energies haven't been checked against measurements."}], "members": [{"member": "TiB₂ (Ti site)", "note": "Its own record lists a doubt.", "r²SCAN": 6.12, "PBEsol": 5.92, "RPBE": 5.66, "optB86b-vdW": 5.88}, {"member": "ZrB₂ (Zr site)", "note": "Its own record lists a doubt.", "r²SCAN": 5.56, "PBEsol": 5.59, "RPBE": 5.26, "optB86b-vdW": 5.52}, {"member": "NbB₂ (Nb site)", "note": "Its own record lists a doubt.", "r²SCAN": 3.78, "PBEsol": 3.89, "RPBE": 3.63, "optB86b-vdW": 3.75}, {"member": "MoP (Mo site)", "r²SCAN": 2.14, "PBEsol": 2.15, "RPBE": 2.01, "optB86b-vdW": 2.1}, {"member": "RuO₂ (Ru site)"}, {"member": "HfB₂ (Hf site)", "note": "Its own record lists a doubt.", "r²SCAN": 5.77, "PBEsol": 5.76, "RPBE": 5.33, "optB86b-vdW": 5.65}, {"member": "TaB₂ (Ta site)", "note": "Its own record lists a doubt.", "r²SCAN": 3.27, "PBEsol": 3.42, "RPBE": 3.05, "optB86b-vdW": 3.24}, {"member": "IrO₂ (Ir site)", "r²SCAN": 1.11, "PBEsol": 1.07, "RPBE": 1.07, "optB86b-vdW": 1.11}]}, {"quantity": "the migration barrier of the guest and a vacancy as a pair, along the easiest direction, in eV", "methods_and_checks": [{"for": ["TiB₂ (Ti site)", "ZrB₂ (Zr site)", "NbB₂ (Nb site)", "MoP (Mo site)", "HfB₂ (Hf site)", "TaB₂ (Ta site)", "IrO₂ (Ir site)"], "about": "Calculated in the DFT code at 0 K, at r²SCAN's structures, which began from a learned potential's search. The other methods are single points. In compounds, activation energies were on average 51% off the measured ones, and 9 of 10 were too high. That misses our mark for the values."}, {"for": ["RuO₂ (Ru site)"], "about": "The other methods are single points. In compounds, activation energies were on average 51% off the measured ones, and 9 of 10 were too high. That misses our mark for the values."}], "members": [{"member": "TiB₂ (Ti site)", "note": "Its own record lists a doubt.", "r²SCAN": 5.26, "PBEsol": 5.47, "RPBE": 5.06, "optB86b-vdW": 5.26}, {"member": "ZrB₂ (Zr site)", "note": "A host atom's hop limits the path, and atoms can take wrong sites well under its top. Cycles with two host atoms on wrong sites weren't tried, so the barrier is an upper bound. Its own record lists a doubt.", "r²SCAN": 4.44, "PBEsol": 4.66, "RPBE": 4.39, "optB86b-vdW": 4.5}, {"member": "NbB₂ (Nb site)", "note": "Its own record lists a doubt.", "r²SCAN": 5.0, "PBEsol": 5.23, "RPBE": 4.86, "optB86b-vdW": 4.94}, {"member": "MoP (Mo site)", "note": "A host atom's hop limits the path, and atoms can take wrong sites well under its top. Cycles with two host atoms on wrong sites weren't tried, so the barrier is an upper bound. Its own record lists a doubt.", "r²SCAN": 3.73, "PBEsol": 3.91, "RPBE": 3.61, "optB86b-vdW": 3.75}, {"member": "RuO₂ (Ru site)"}, {"member": "HfB₂ (Hf site)", "note": "A host atom's hop limits the path, and atoms can take wrong sites well under its top. Cycles with two host atoms on wrong sites weren't tried, so the barrier is an upper bound. Its own record lists a doubt.", "r²SCAN": 4.85, "PBEsol": 5.01, "RPBE": 4.65, "optB86b-vdW": 4.81}, {"member": "TaB₂ (Ta site)", "note": "Its own record lists a doubt.", "r²SCAN": 5.18, "PBEsol": 5.32, "RPBE": 4.9, "optB86b-vdW": 5.0}, {"member": "IrO₂ (Ir site)", "note": "Its own record lists a doubt.", "r²SCAN": 4.88, "PBEsol": 4.67, "RPBE": 4.05, "optB86b-vdW": 4.53}]}, {"quantity": "the activation energy at a fixed concentration of vacancies, in eV", "methods_and_checks": [{"for": ["TiB₂ (Ti site)", "ZrB₂ (Zr site)", "NbB₂ (Nb site)", "MoP (Mo site)", "HfB₂ (Hf site)", "TaB₂ (Ta site)", "IrO₂ (Ir site)"], "about": "Calculated in the DFT code at 0 K, at r²SCAN's structures, which began from a learned potential's search. The other methods are single points. In compounds, activation energies were on average 51% off the measured ones, and 9 of 10 were too high. That misses our mark for the values."}, {"for": ["RuO₂ (Ru site)"], "about": "The other methods are single points. In compounds, activation energies were on average 51% off the measured ones, and 9 of 10 were too high. That misses our mark for the values."}], "members": [{"member": "TiB₂ (Ti site)", "note": "Its own record lists a doubt.", "r²SCAN": 4.59, "PBEsol": 4.76, "RPBE": 4.39, "optB86b-vdW": 4.59}, {"member": "ZrB₂ (Zr site)", "note": "A host atom's hop limits the path, and atoms can take wrong sites well under its top. Cycles with two host atoms on wrong sites weren't tried, so the barrier is an upper bound. Its own record lists a doubt.", "r²SCAN": 4.0, "PBEsol": 4.19, "RPBE": 3.92, "optB86b-vdW": 4.0}, {"member": "NbB₂ (Nb site)", "note": "Its own record lists a doubt.", "r²SCAN": 4.44, "PBEsol": 4.76, "RPBE": 4.35, "optB86b-vdW": 4.44}, {"member": "MoP (Mo site)", "note": "A host atom's hop limits the path, and atoms can take wrong sites well under its top. Cycles with two host atoms on wrong sites weren't tried, so the barrier is an upper bound. Its own record lists a doubt.", "r²SCAN": 3.44, "PBEsol": 3.67, "RPBE": 3.35, "optB86b-vdW": 3.51}, {"member": "RuO₂ (Ru site)"}, {"member": "HfB₂ (Hf site)", "note": "A host atom's hop limits the path, and atoms can take wrong sites well under its top. Cycles with two host atoms on wrong sites weren't tried, so the barrier is an upper bound. Its own record lists a doubt.", "r²SCAN": 4.38, "PBEsol": 4.54, "RPBE": 4.19, "optB86b-vdW": 4.31}, {"member": "TaB₂ (Ta site)", "note": "Its own record lists a doubt.", "r²SCAN": 4.61, "PBEsol": 4.84, "RPBE": 4.39, "optB86b-vdW": 4.49}, {"member": "IrO₂ (Ir site)", "note": "Its own record lists a doubt.", "r²SCAN": 4.82, "PBEsol": 4.6, "RPBE": 4.0, "optB86b-vdW": 4.45}]}, {"quantity": "the binding energy of the lowest pair of the guest and a vacancy, positive where they attract, in eV", "methods_and_checks": [{"for": ["TiB₂ (Ti site)", "ZrB₂ (Zr site)", "NbB₂ (Nb site)", "MoP (Mo site)", "HfB₂ (Hf site)", "TaB₂ (Ta site)", "IrO₂ (Ir site)"], "about": "Calculated in the DFT code at 0 K, at r²SCAN's structures, which began from a learned potential's search. The other methods are single points. In compounds, activation energies were on average 51% off the measured ones, and 9 of 10 were too high. That misses our mark for the values."}, {"for": ["RuO₂ (Ru site)"], "about": "The other methods are single points. In compounds, activation energies were on average 51% off the measured ones, and 9 of 10 were too high. That misses our mark for the values."}], "members": [{"member": "TiB₂ (Ti site)", "note": "Its own record lists a doubt.", "r²SCAN": 0.67, "PBEsol": 0.71, "RPBE": 0.66, "optB86b-vdW": 0.68}, {"member": "ZrB₂ (Zr site)", "note": "A host atom's hop limits the path, and atoms can take wrong sites well under its top. Cycles with two host atoms on wrong sites weren't tried, so the barrier is an upper bound. Its own record lists a doubt.", "r²SCAN": 0.45, "PBEsol": 0.47, "RPBE": 0.47, "optB86b-vdW": 0.5}, {"member": "NbB₂ (Nb site)", "note": "Its own record lists a doubt.", "r²SCAN": 0.57, "PBEsol": 0.47, "RPBE": 0.51, "optB86b-vdW": 0.5}, {"member": "MoP (Mo site)", "note": "A host atom's hop limits the path, and atoms can take wrong sites well under its top. Cycles with two host atoms on wrong sites weren't tried, so the barrier is an upper bound. Its own record lists a doubt.", "r²SCAN": 0.29, "PBEsol": 0.24, "RPBE": 0.26, "optB86b-vdW": 0.24}, {"member": "RuO₂ (Ru site)"}, {"member": "HfB₂ (Hf site)", "note": "A host atom's hop limits the path, and atoms can take wrong sites well under its top. Cycles with two host atoms on wrong sites weren't tried, so the barrier is an upper bound. Its own record lists a doubt.", "r²SCAN": 0.47, "PBEsol": 0.46, "RPBE": 0.47, "optB86b-vdW": 0.5}, {"member": "TaB₂ (Ta site)", "note": "Its own record lists a doubt.", "r²SCAN": 0.56, "PBEsol": 0.48, "RPBE": 0.51, "optB86b-vdW": 0.51}, {"member": "IrO₂ (Ir site)", "note": "Its own record lists a doubt.", "r²SCAN": 0.06, "PBEsol": 0.08, "RPBE": 0.06, "optB86b-vdW": 0.08}]}]}